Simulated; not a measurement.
{"formula": "HfP2S6", "space_group": "Fdd2", "property": "electric field gradients and quadrupole couplings", "method": {"name": "r²SCAN+rVV10", "program": "dft", "known_error": "In our tests on 74 crystals, 83 quadrupole couplings of various elements lay typically 10% from the measured ones, and within 25% four times in five, though small ones can be far off."}, "notes": ["The gradients are for atoms at rest. Vzz is the tensor's principal value of largest size. A coupling is the size of eQVzz/h, for the isotope's tabulated quadrupole moment Q (Stone, IAEA, INDC(NDS)-0833, 2021). A site's number counts its element's sites in the structure's order.", "Spin–orbit coupling is left out, which can move the gradients at and beside Hf. In our tests it moved some heavy elements' by next to nothing, and Bi's in Bi₂Se₃ by over half.", "The remaining notes are on the crystal's structure and ground state.", "The gap in r²SCAN+rVV10 is typically 20 to 30% too narrow, by our tests."], "caution": "Some of these results are doubtful; see the notes after them.", "values": {"sites": {"Hf": {"Vzz_1e21_V_per_m2": -6.35, "asymmetry": 0.76, "isotope": "177Hf", "quadrupole_coupling_size_MHz": 517, "highest_NQR_line_MHz": 104}, "P": {"Vzz_1e21_V_per_m2": 0.56, "asymmetry": 0.89}, "S1": {"Vzz_1e21_V_per_m2": 17.0, "asymmetry": 0.28, "Vzz_axis": "towards a neighbouring P", "isotope": "33S", "quadrupole_coupling_size_MHz": 28.5, "highest_NQR_line_MHz": 14.4}, "S2": {"Vzz_1e21_V_per_m2": 17.2, "asymmetry": 0.22, "Vzz_axis": "towards a neighbouring P", "isotope": "33S", "quadrupole_coupling_size_MHz": 28.8, "highest_NQR_line_MHz": 14.5}, "S3": {"Vzz_1e21_V_per_m2": 17.4, "asymmetry": 0.17, "Vzz_axis": "towards a neighbouring P", "isotope": "33S", "quadrupole_coupling_size_MHz": 29.3, "highest_NQR_line_MHz": 14.7}}}, "structure": {"cell": {"a": 7.681, "b": 11.346, "c": 21.566}, "sites": [["Hf", "8a", 0, 0, 0], ["P", "16b", 0.1122, 0.0615, 0.1615], ["S", "16b", 0.0136, 0.2228, 0.9858], ["S", "16b", 0.0092, 0.2255, 0.1694], ["S", "16b", 0.0121, 0.2725, 0.3311]], "relaxed_in": "r²SCAN+rVV10", "starting_structure": "a calculated one from the Materials Project"}, "ground_state": {"method": "r²SCAN+rVV10", "program": "dft", "energy_above_hull_meV_per_atom": 0, "magnetic_order": "none"}, "notes_on_the_results": {"notes": ["By Löwdin's projections, S1's p orbital along the axis of Vzz holds 1.17 electrons, and the two across it 1.66 each on average; S2's p orbital along the axis of Vzz holds 1.17 electrons, and the two across it 1.66 each on average; S3's p orbital along the axis of Vzz holds 1.17 electrons, and the two across it 1.68 each on average. These counts move charge from anions to cations, so they compare only between sites with like neighbours, and to about 0.03 electron. They can explain a change of tens of percent in a gradient, but no smaller one.", "Where the asymmetry is near 1, Vzz's sign and axis say little."]}, "run_times": {"this_property": ["r²SCAN+rVV10 single point with electric field gradients (18 atoms, 96 k-points): 10 s on 16 vCPUs (AMD EPYC).", "r²SCAN+rVV10 single point (18 atoms, 96 k-points): 13 s on 16 vCPUs (AMD EPYC).", "Together these used 6.1 vCPU-minutes."]}}